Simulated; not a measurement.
{"material": "amorphous SiO₂/largely crystalline HfO₂ with an oxide layer of 75% Sr and 25% Sn", "family": "dipole layers between amorphous silica and largely crystalline hafnia", "design": {"dopant": "Sr", "codopant": "Sn", "share": 25}, "added_cations_1e14_per_cm2": {"Sn": 1.81, "Sr": 5.44}, "method": "Learned potentials made this structure. NEP89 quenched the two films, and PET-MAD relaxed them, and then, with every mass set to 25 u, melted the middle of the stack at 5000 K, held it at 3200 K for 4.5 ps, cooled it to 1400 K in 9 ps and then to 100 K, and relaxed it. r²SCAN at 500 eV (PAW, Γ point, dipole correction) then relaxed it for up to 12 steps, towards 0.12 eV/Å. Atoms tagged 0 stayed where the potentials put them, and those tagged 2 moved as one body. The undoped stacks' and crystalline oxides' values were calculated beforehand in the DFT code, with the same PAW files. A threshold shift is the vacuum step of a blank, which is the same stack with a layer of HfO₂, less this stack's.", "check_against_measurements": "This method missed its check: for six elements, differences between mean shifts were 0.32 V off, where 0.25 was allowed and predicting no change gives 0.44. That supports a large change's direction, and not its size. The other quantities are unchecked. No measured shift was compared for Sn. Measured with Sr alone, in other stacks: the most negative of five caps of unknown dose (Kirsch et al., Applied Physics Letters, 2008), whose shifts were 0.25 to 0.6 V in size (Sivasubramani et al., VLSI Symposium 2007).", "limits": "There is no silicon channel, gate metal or fixed charge, and the layer was put at the interface by hand. The potentials have no explicit long-range electrostatics. PET-MAD's energies favour large dipoles more than r²SCAN's do, so it probably exaggerates differences between layers. The slab's free faces can set its gap. The melt's height is fixed by an assumed volume for each oxide, which the added thickness mostly repeats.", "note": "This is one small glass. Its step scatters from glass to glass by 0.6 to 1.2 V, depending on the layer, so only the mean of many is a prediction. A state's shares are as the DFT code divides it among the atoms, and another division would give other shares.", "zero_of_the_shifts": "The blank only adds HfO₂ to HfO₂, which should shift nothing, yet its vacuum step lies 0.26 ± 0.05 V from that of the stack with no layer, for an unknown cause. So the zero of these shifts is unsure by about that much, and those from the blank were mostly more negative than the measured ones.", "threshold_shift_of_all_cells_V": {"mean": -0.89, "standard_error": 0.088, "cells": 121, "mean_from_the_stack_with_no_layer": -0.623}, "left_out_of_the_mean_because": "the gap was under 0.2 eV", "r2SCAN": {"vacuum_step_hafnia_less_silica_eV": -0.212, "slab_gap_eV": 0.023, "highest_filled_state_shares": {"O": 0.96, "Si": 0.0, "Hf": 0.04, "Sr": 0.0, "Sn": 0.0}, "lowest_empty_state_shares": {"O": 0.53, "Si": 0.03, "Hf": 0.0, "Sr": 0.0, "Sn": 0.44}, "threshold_shift_V": -0.891, "largest_force_left_eV_per_angstrom": 0.048, "dopants": {"Sn": {"effective_coordination_number": 4.77, "oxygen_bond_angstrom": 2.048, "share_of_its_oxygens_on_Si": 0.4, "share_of_its_oxygens_on_Hf": 0.6}, "Sr": {"effective_coordination_number": 5.18, "oxygen_bond_angstrom": 2.546, "share_of_its_oxygens_on_Si": 0.32, "share_of_its_oxygens_on_Hf": 0.77}}, "Si_O_Si_bridges": 45, "oxygens_on_one_Si": 7, "O_O_bonds": 0}, "structure_from_the_learned_potentials": {"cell_angstrom": [10.5, 10.5, 29.0], "elements": "O Si O Si O O Si Si O Si O Si O O O O Si O O O O Si Si O O O Si O O O O O Si O O O O Si O O O O Si O O Si Si Si O O O Si O O Si O O O O O O Si Si O O O O O Si Si Si Si O O O O O Hf O Hf O Hf O O O O Hf O O O Hf O O O Hf Hf O O O O O Hf O O O Hf O O O O O Hf Hf Hf Hf Hf Hf O O Hf O O O O Hf Hf O Hf O O Hf O Hf O O O O Hf Hf Hf O O O O Sr O Sr Sn Sr Sr O Sr O O O O O Sn Sr O O O", "tags": "110001111000001110101000011001101010100010010100000011001001111111111100121211121111221212211211111221221222122112122122212212122222111122121211111111111111111111", "positions_angstrom": [[1.683, 10.29, 13.217], [8.075, 4.192, 11.228], [5.775, 4.204, 5.448], [0.482, 7.724, 6.091], [7.397, 4.171, 7.458], [2.606, 1.896, 11.851], [6.339, 1.05, 10.509], [5.634, 2.894, 12.703], [9.176, 4.918, 12.188], [7.151, 4.893, 6.011], [1.87, 5.605, 8.327], [2.647, 4.184, 8.337], [4.549, 8.046, 6.349], [10.038, 4.964, 7.323], [6.864, 2.335, 9.526], [7.353, 5.101, 10.086], [6.654, 6.466, 9.574], [0.224, 9.252, 5.547], [7.817, 7.589, 9.42], [6.677, 8.81, 7.462], [7.032, 3.658, 12.347], [1.114, 0.074, 6.0], [10.056, 5.0, 5.692], [2.691, 8.866, 8.252], [0.391, 0.531, 7.368], [9.733, 7.4, 12.097], [3.672, 2.473, 10.767], [0.072, 7.45, 7.667], [1.223, 1.496, 5.218], [10.284, 5.899, 9.876], [0.911, 8.114, 10.12], [8.544, 4.627, 5.187], [2.273, 8.968, 9.862], [0.797, 4.043, 5.211], [4.649, 1.362, 10.096], [3.434, 2.932, 5.502], [6.628, 10.1, 9.705], [5.918, 7.465, 6.98], [4.088, 4.281, 7.601], [10.306, 6.548, 5.209], [5.981, 8.878, 12.725], [8.363, 1.619, 7.553], [0.286, 5.98, 8.347], [9.08, 3.122, 10.607], [2.669, 10.062, 6.053], [8.883, 6.31, 12.951], [9.507, 0.617, 8.175], [7.537, 9.067, 8.808], [5.611, 6.534, 8.272], [2.092, 7.518, 6.039], [8.942, 9.605, 8.28], [4.738, 3.371, 6.405], [7.988, 0.847, 11.355], [10.021, 1.051, 9.604], [7.131, 2.637, 7.942], [1.788, 3.089, 7.465], [1.594, 6.243, 11.918], [5.706, 2.26, 7.175], [6.842, 6.506, 6.043], [7.306, 6.609, 12.896], [4.528, 3.547, 11.686], [9.352, 1.575, 10.946], [5.967, 7.352, 12.387], [5.768, 6.999, 10.799], [2.839, 3.464, 9.768], [1.875, 10.431, 10.461], [5.857, 1.358, 12.177], [3.396, 8.326, 10.83], [1.537, 0.668, 11.898], [0.402, 6.897, 11.054], [1.808, 2.898, 5.827], [3.081, 8.616, 6.687], [6.666, 1.976, 16.392], [2.095, 9.079, 23.809], [10.473, 0.461, 17.666], [5.595, 9.077, 23.805], [3.02, 7.7, 15.631], [0.187, 6.771, 19.652], [6.598, 7.918, 18.736], [3.846, 2.68, 23.371], [4.58, 3.622, 16.948], [2.463, 3.758, 17.349], [7.631, 10.34, 17.787], [3.298, 5.717, 17.787], [3.848, 4.149, 21.98], [7.347, 4.148, 21.989], [6.591, 3.994, 16.794], [2.104, 6.636, 23.753], [3.926, 8.446, 19.01], [0.345, 4.152, 21.992], [7.345, 2.675, 23.376], [9.216, 5.263, 20.158], [5.771, 10.342, 20.166], [9.095, 6.635, 23.76], [3.72, 6.551, 19.555], [0.38, 1.22, 19.441], [2.588, 2.192, 16.003], [7.214, 4.442, 18.587], [2.016, 5.784, 20.25], [2.099, 3.828, 23.801], [7.349, 1.423, 21.79], [3.903, 10.329, 19.444], [3.854, 6.678, 21.795], [0.338, 1.426, 21.794], [8.766, 3.596, 16.463], [5.598, 5.267, 22.277], [0.343, 9.398, 21.995], [7.348, 6.676, 21.798], [9.3, 5.95, 14.448], [3.844, 9.397, 21.988], [9.093, 3.827, 23.809], [1.588, 6.793, 16.679], [4.554, 1.64, 15.969], [3.847, 7.929, 23.382], [8.51, 7.027, 15.985], [0.345, 7.931, 23.389], [9.095, 5.268, 22.285], [2.027, 0.098, 20.117], [5.597, 1.384, 23.741], [7.346, 7.928, 23.385], [3.844, 1.423, 21.789], [9.218, 0.091, 20.198], [7.348, 9.395, 21.991], [5.597, 6.633, 23.755], [7.626, 9.531, 19.549], [0.344, 2.68, 23.379], [9.366, 1.111, 15.189], [5.596, 0.011, 22.272], [0.347, 6.678, 21.803], [9.093, 9.079, 23.813], [2.094, 0.015, 22.278], [5.593, 3.826, 23.802], [7.394, 6.354, 19.587], [1.654, 2.665, 18.775], [7.548, 8.58, 15.485], [8.928, 7.894, 19.937], [2.094, 1.388, 23.746], [9.094, 0.015, 22.279], [8.676, 1.364, 17.017], [2.098, 5.268, 22.279], [5.197, 3.031, 14.24], [9.092, 1.385, 23.752], [1.736, 4.865, 15.746], [5.478, 5.711, 20.116], [4.157, 5.409, 14.957], [6.629, 5.757, 15.901], [7.287, 10.485, 13.903], [9.321, 4.33, 18.294], [0.813, 10.135, 15.59], [5.414, 8.814, 16.734], [4.261, 0.495, 17.658], [3.656, 9.019, 13.449], [10.459, 7.753, 16.0], [0.607, 5.204, 18.081], [1.344, 7.76, 18.442], [8.76, 6.337, 17.872], [0.043, 1.39, 12.042], [3.49, 6.232, 11.016], [10.342, 3.546, 14.526], [4.9, 0.012, 14.949], [4.568, 6.634, 12.908], [9.293, 2.438, 18.805]]}, "structure_after_r2SCAN": {"cell_angstrom": [10.5, 10.5, 29.0], "elements": "O Si O Si O O Si Si O Si O Si O O O O Si O O O O Si Si O O O Si O O O O O Si O O O O Si O O O O Si O O Si Si Si O O O Si O O Si O O O O O O Si Si O O O O O Si Si Si Si O O O O O Hf O Hf O Hf O O O O Hf O O O Hf O O O Hf Hf O O O O O Hf O O O Hf O O O O O Hf Hf Hf Hf Hf Hf O O Hf O O O O Hf Hf O Hf O O Hf O Hf O O O O Hf Hf Hf O O O O Sr O Sr Sn Sr Sr O Sr O O O O O Sn Sr O O O", "tags": "110001111000001110101000011001101010100010010100000011001001111111111100121211121111221212211211111221221222122112122122212212122222111122121211111111111111111111", "positions_angstrom": [[1.855, 10.38, 13.211], [8.182, 4.275, 11.222], [5.775, 4.204, 5.448], [0.482, 7.724, 6.091], [7.397, 4.171, 7.458], [2.654, 2.001, 11.837], [6.398, 1.126, 10.528], [5.701, 3.072, 12.696], [9.24, 5.056, 12.182], [7.151, 4.893, 6.011], [1.87, 5.605, 8.327], [2.647, 4.184, 8.337], [4.549, 8.046, 6.349], [10.038, 4.964, 7.323], [6.912, 2.401, 9.536], [7.424, 5.129, 10.053], [6.64, 6.446, 9.575], [0.224, 9.252, 5.547], [7.742, 7.627, 9.517], [6.677, 8.81, 7.462], [7.11, 3.775, 12.311], [1.114, 0.074, 6.0], [10.056, 5.0, 5.692], [2.691, 8.866, 8.252], [0.391, 0.531, 7.368], [9.804, 7.509, 12.063], [3.734, 2.579, 10.775], [0.072, 7.45, 7.667], [1.223, 1.496, 5.218], [10.276, 5.948, 9.872], [0.956, 8.173, 10.125], [8.544, 4.627, 5.187], [2.304, 9.022, 9.837], [0.797, 4.043, 5.211], [4.695, 1.458, 10.11], [3.434, 2.932, 5.502], [6.672, 10.167, 9.698], [5.918, 7.465, 6.98], [4.088, 4.281, 7.601], [10.306, 6.548, 5.209], [6.185, 9.068, 12.569], [8.363, 1.619, 7.553], [0.286, 5.98, 8.347], [9.195, 3.191, 10.637], [2.669, 10.062, 6.053], [8.947, 6.44, 12.952], [9.507, 0.617, 8.175], [7.537, 9.067, 8.808], [5.611, 6.534, 8.272], [2.092, 7.518, 6.039], [8.942, 9.605, 8.28], [4.738, 3.371, 6.405], [8.019, 0.945, 11.368], [10.024, 1.066, 9.594], [7.131, 2.637, 7.942], [1.788, 3.089, 7.465], [1.622, 6.219, 11.845], [5.706, 2.26, 7.175], [6.842, 6.506, 6.043], [7.358, 6.716, 12.87], [4.582, 3.716, 11.65], [9.411, 1.624, 10.946], [6.072, 7.528, 12.359], [5.691, 6.864, 10.843], [2.88, 3.596, 9.809], [1.977, 10.481, 10.457], [5.883, 1.517, 12.192], [3.458, 8.342, 10.768], [1.623, 0.731, 11.894], [0.41, 6.954, 11.007], [1.808, 2.898, 5.827], [3.081, 8.616, 6.687], [7.028, 2.47, 16.442], [2.551, 9.69, 23.861], [10.875, 0.984, 17.696], [6.052, 9.687, 23.857], [3.382, 8.178, 15.653], [0.638, 7.342, 19.702], [6.986, 8.448, 18.846], [4.302, 3.29, 23.423], [4.978, 4.097, 17.039], [2.865, 4.267, 17.439], [8.041, 10.81, 17.822], [3.716, 6.259, 17.816], [4.304, 4.76, 22.032], [7.804, 4.758, 22.042], [7.002, 4.433, 16.978], [2.56, 7.246, 23.806], [4.316, 8.979, 19.074], [0.801, 4.762, 22.045], [7.801, 3.285, 23.428], [9.684, 5.845, 20.211], [6.21, 10.906, 20.221], [9.551, 7.246, 23.813], [4.199, 7.085, 19.607], [0.803, 1.734, 19.489], [2.963, 2.707, 16.101], [7.651, 4.928, 18.742], [2.471, 6.396, 20.283], [2.555, 4.438, 23.853], [7.806, 2.033, 21.842], [4.33, 10.858, 19.539], [4.31, 7.288, 21.847], [0.794, 2.036, 21.847], [9.17, 4.062, 16.575], [6.054, 5.877, 22.33], [0.799, 10.008, 22.048], [7.804, 7.286, 21.851], [9.461, 6.201, 14.429], [4.3, 10.008, 22.041], [9.55, 4.437, 23.861], [1.946, 7.266, 16.71], [4.918, 2.122, 16.045], [4.303, 8.539, 23.434], [8.842, 7.388, 15.984], [0.801, 8.541, 23.441], [9.552, 5.878, 22.337], [2.459, 0.664, 20.184], [6.053, 1.994, 23.793], [7.802, 8.538, 23.437], [4.3, 2.033, 21.842], [9.642, 0.648, 20.25], [7.804, 10.005, 22.043], [6.053, 7.244, 23.807], [8.056, 10.059, 19.623], [0.8, 3.29, 23.431], [9.682, 1.546, 15.236], [6.053, 0.622, 22.324], [0.804, 7.288, 21.856], [9.55, 9.689, 23.865], [2.55, 0.625, 22.33], [6.049, 4.436, 23.854], [7.832, 6.889, 19.648], [2.037, 3.207, 18.85], [7.848, 8.915, 15.442], [9.366, 8.445, 19.95], [2.55, 1.998, 23.798], [9.55, 0.625, 22.331], [9.071, 1.848, 17.089], [2.555, 5.878, 22.331], [5.301, 3.325, 14.213], [9.548, 1.995, 23.804], [2.12, 5.341, 15.806], [5.93, 6.242, 20.188], [4.6, 5.917, 15.232], [6.989, 6.128, 15.98], [7.573, 10.806, 13.935], [9.748, 4.837, 18.402], [1.025, 10.452, 15.647], [5.82, 9.343, 16.891], [4.666, 0.998, 17.742], [4.015, 9.528, 13.627], [10.785, 8.068, 15.893], [1.021, 5.737, 18.143], [1.637, 8.348, 18.372], [9.11, 6.816, 17.886], [0.101, 1.36, 12.015], [3.55, 6.428, 11.328], [10.77, 3.949, 14.715], [5.304, 0.457, 15.038], [4.63, 6.945, 12.999], [9.7, 2.943, 18.89]]}, "run_times": ["melt and quench of 2 cells with the learned potential PET-MAD, 64 runs (162 atoms): 2,131 to 4,715 s each on 4 vCPUs (AMD EPYC, Intel Xeon).", "r²SCAN relaxation, 127 runs (162 atoms): 116 to 2,075 s each on 16 vCPUs (AMD EPYC, Intel Xeon).", "HSE06 single point, 3 runs (162 atoms): 518 to 958 s each on 16 vCPUs (AMD EPYC)."]}